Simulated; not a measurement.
{"formula": "Y5ScN6", "space_group": "C2/m", "property": "point defect", "of": {"defect": "interstitial H"}, "method": {"name": "r²SCAN supercell at one k-point, searched from several starting structures in PBEsol, corrected for its size, and set against HSE06's band edges", "program": "VASP 6.6.1, with our DFT code for the band edges and the permittivity, and pydefect 0.10.1 for the correction", "known_error": "Hydrogen's levels were 0.07 eV from measured ones on average in eight semiconductors; formation energies were 0.5 eV off for Schottky and Frenkel pairs, nearly all in halides, and a like calculation of neutral oxygen vacancies was 0.8 eV off."}, "notes": ["Charges from +1 to −1 were calculated, in a supercell of 60 atoms whose images lie 9.7 Å apart. There, at one mean-value k-point, away from Γ, VASP relaxed eleven defect structures with PBEsol, and then, with r²SCAN, the best at each charge that the defect held. A relaxation stops, often at its first step in the second functional, once it is predicted to gain under 4 meV more in the first or 8 meV in the second, and that gain is counted. One that runs out of steps may have up to 50 meV left. The size correction (after Kumagai and Oba) uses a static permittivity of 94 to 135 by axis.", "Only its likeliest places were calculated, so a lower one may have been missed. Only the nearest neighbours are listed, so longer bonds may be left out."], "caution": "Some of these results are doubtful; see the notes after them.", "structure": {"cell": {"a": 5.923, "b": 10.26, "c": 5.92, "beta": 109.47}, "sites": [["Y", "2a", 0, 0, 0], ["Y", "4g", 0, 0.335, 0], ["Y", "4h", 0, 0.1669, 0.5], ["Sc", "2d", 0, 0.5, 0.5], ["N", "4i", 0.2568, 0, 0.7452], ["N", "8j", 0.2443, 0.3375, 0.7455]], "relaxed_in": "r²SCAN", "starting_structure": "a calculated one from the Alexandria database"}, "values": {"host_band_gap_eV": 1.07, "stable_charges": [1, 0], "transition_levels": [{"charges": "+1/0", "above_valence_band_eV": 1.07, "below_conduction_band_eV": 0.0, "kind": "shallow donor"}], "formation_energy_with_fermi_level_at_valence_band_top_eV": {"+1": -0.09, "0": 0.97}, "formation_energy_with_fermi_level_in_mid_gap_eV": 0.44, "growth_for_these_energies": {"favours_the_defect": "most", "chemical_potentials_from_elements_at_0_K_eV": {"H": -0.71}, "in_equilibrium_with": ["H₂ gas at 1000 K and 1 bar"]}}, "ground_state": {"method": "r²SCAN", "program": "our DFT code", "energy_above_hull_meV_per_atom": 35, "magnetic_order": "none"}, "notes_on_the_results": {"notes": ["Aligned by the mean electrostatic potential, HSE06's valence-band top lies 0.47 eV below r²SCAN's, and its conduction-band bottom 0.05 eV above r²SCAN's, whose gap is 0.55 eV with the supercell's settings. Unless it is said below, a deep level stays put while those edges move, so its depth changes by that edge's shift.", "The level (+1/0) is shallow: no deeper state of its electron was found by a search that began in PBEsol, and a hydrogen-like model with a calculated band mass of 0.23 free-electron masses binds it by under 0.01 eV.", "At a charge of +1, it has 1 N at 1.02 Å.", "With the Fermi level at the valence-band top, the formation energy is 3.06 eV at a charge of −1. By these runs that charge is never stable, and in a larger cell the defect may not keep it.", "H₂ is taken as no richer than at 1000 K and 1 bar, and all else is at 0 K. With the Fermi level less than 0.09 eV above the valence-band top its energy is below zero, so it would form until it had pushed the Fermi level back.", "The remaining notes are on the crystal's structure and ground state.", "At its size, the gap in r²SCAN is typically 20 to 40% too narrow, by our tests, and can be under half the real one."]}, "run_times": {"this_property": ["Our DFT code, r²SCAN single point (12 atoms, 4×4×4 k-mesh): 7 s on 4 vCPUs (AMD EPYC).", "Our DFT code, HSE06 single point with band energies (12 atoms, 100 k-points, bands at 5 k-points): 63 s on 16 vCPUs (AMD EPYC).", "Our DFT code, r²SCAN single point with band energies (12 atoms, 5×5×5 k-mesh, bands at 4 k-points): 13 s on 4 vCPUs (AMD EPYC).", "Our DFT code, r²SCAN DFPT Γ-point phonons, permittivity and Born charges with their ground state (12 atoms, 135 k-points, 525-point k-mesh for the density and further k-points of its own for the field's response): 1.7 min on 16 vCPUs (AMD EPYC).", "pydefect, finite-size charge corrections, 11 runs: 2 s each on 4 vCPUs (Intel Xeon), summing to 22 s.", "Its runs, timed or not, include those on the perfect crystal, and any on an element, but not those behind its hull of competing phases."]}}